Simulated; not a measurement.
{"formula": "Ba5Si8O21", "space_group": "C2/c", "property": "Seebeck coefficient against doping and temperature", "of": {"carriers": "electrons"}, "method": {"name": "Boltzmann equation at a constant relaxation time, on HSE06's bands without spin–orbit coupling, as our own script fitted them to its levels and r²SCAN's", "program": "The DFT code and BoltzTraP2 26.3.1", "known_error": "In our only tests with gaps over 1 eV in r²SCAN, on three oxides and TiCoSb, whose gaps reach 2.2 eV, it fell short of all 14 measured coefficients, typically by a third. Those tests were with spin–orbit coupling. Our checks add no k-points between the lines that a note describes, so a value can occasionally be off by several times what they show, above all where many bands cross near an edge, as in a supercell."}, "notes": ["Each mass is that of one parabolic band with as many electrons and the same conductivity or Seebeck coefficient.", "The values without an axis are for grains of all orientations side by side. In so low a symmetry the axes are the conductivity's principal ones, which are found anew at each doping and temperature.", "While one sign of carrier conducts, the coefficient depends on how the relaxation time changes with energy, and not on its length. The second set of values has scattering in proportion to the density of states, which in doped crystals missed measurements by more, nearly always falling short, and sometimes had the wrong sign.", "The highest power factor is sought among the dopings of 10¹⁷ to 10²¹ per cm³ that give the coefficient the carriers' own sign, and leave the Fermi level within 0.5 eV of the gap.", "Doping only moves the Fermi level in the static crystal's bands, which is crude at 10²¹ per cm³. Phonon drag and polarons are left out, and whether the crystal can be so doped or so heated isn't calculated.", "The remaining notes are on the crystal's structure and ground state.", "The gap in r²SCAN is typically 20 to 30% too narrow, by our tests."], "caution": "Some of these results are doubtful; see the notes after them.", "structure": {"cell": {"a": 32.902, "b": 4.706, "c": 13.919, "beta": 98.02}, "sites": [["Ba", "4a", 0, 0, 0], ["Ba", "8f", 0.1119, 0.4835, 0.4445], ["Ba", "8f", 0.2181, 0.02, 0.8836], ["Si", "8f", 0.0494, 0.0774, 0.777], ["Si", "8f", 0.0714, 0.4271, 0.1608], ["Si", "8f", 0.1651, 0.4393, 0.209], ["Si", "8f", 0.193, 0.0592, 0.6012], ["O", "4e", 0, 0.9452, 0.25], ["O", "8f", 0.0435, 0.5032, 0.0624], ["O", "8f", 0.0627, 0.4083, 0.7598], ["O", "8f", 0.0649, 0.0086, 0.3859], ["O", "8f", 0.0676, 0.0921, 0.1896], ["O", "8f", 0.1194, 0.4802, 0.1466], ["O", "8f", 0.1599, -0.0234, 0.0062], ["O", "8f", 0.1677, 0.5139, 0.3204], ["O", "8f", 0.18, 0.1109, 0.1971], ["O", "8f", 0.1957, 0.3882, 0.6458], ["O", "8f", 0.2388, -0.0089, 0.581]], "relaxed_in": "r²SCAN", "starting_structure": "a measured one from the Crystallography Open Database"}, "values": {"net_doping_per_cm3": [1e+18, 1e+19, 1e+20, 1e+21], "seebeck_coefficient_microvolt_per_K": {"300 K": [-395, -205, -64, null], "600 K": [-483, -287, -112, null], "900 K": [-532, -335, -150, null]}, "seebeck_coefficient_with_scattering_by_density_of_states_microvolt_per_K": {"300 K": [-351, -165, -41, null], "600 K": [-438, -244, -79, null], "900 K": [-486, -290, -111, null]}, "seebeck_coefficient_by_axis_microvolt_per_K": {"best conducting": {"300 K": [-396, -206, -67, null], "600 K": [-487, -292, -117, null], "900 K": [-535, -338, -150, null]}, "second": {"300 K": [-394, -204, -59, null], "600 K": [-477, -281, -118, null], "900 K": [-539, -342, -160, null]}, "third": {"300 K": [-395, -205, -64, null], "600 K": [-484, -289, -101, null], "900 K": [-523, -326, -139, null]}}, "conductivity_over_relaxation_time_1e18_per_ohm_m_s": {"300 K": [0.06, 0.6, 5.7, null], "600 K": [0.058, 0.58, 5.5, null], "900 K": [0.056, 0.56, 5.3, null]}, "conductivity_over_relaxation_time_by_axis_1e18_per_ohm_m_s": {"best conducting": {"300 K": [0.065, 0.65, 6.4, null], "600 K": [0.064, 0.64, 6.3, null], "900 K": [0.063, 0.62, 6.1, null]}, "second": {"300 K": [0.059, 0.58, 5.5, null], "600 K": [0.056, 0.55, 5.2, null], "900 K": [0.053, 0.53, 5.2, null]}, "third": {"300 K": [0.056, 0.56, 5.3, null], "600 K": [0.055, 0.54, 5.0, null], "900 K": [0.051, 0.51, 4.6, null]}}, "fermi_level_above_the_conduction_band_bottom_eV": {"300 K": [-0.05, 0.02, 0.16, null], "600 K": [-0.16, -0.04, 0.15, null], "900 K": [-0.29, -0.11, 0.12, null]}, "conductivity_mass_in_electron_masses": {"300 K": [0.47, 0.47, 0.49, null], "600 K": [0.48, 0.49, 0.51, null], "900 K": [0.51, 0.51, 0.53, null]}, "seebeck_mass_in_electron_masses": {"300 K": [0.47, 0.47, 0.47, null], "600 K": [0.46, 0.46, 0.45, null], "900 K": [0.45, 0.45, 0.44, null]}, "highest_power_factor_over_relaxation_time_1e10_W_per_m_K2_s": {"300 K": 2.8, "600 K": 7.4, "900 K": 12}, "doping_at_that_power_factor_per_cm3": {"300 K": 3e+19, "600 K": 6e+19, "900 K": 1e+20}, "seebeck_coefficient_at_that_power_factor_microvolt_per_K": {"300 K": -133, "600 K": -146, "900 K": -153}, "gap_of_these_bands_eV": 6.3}, "ground_state": {"method": "r²SCAN", "program": "dft", "energy_above_hull_meV_per_atom": 4, "magnetic_order": "none"}, "notes_on_the_results": {"notes": ["The bands are r²SCAN's, corrected by a fit to HSE06's own levels at 36 k-points. Near the edges the fit misses a point that is left out of it by about 1 meV, on average.", "The bands have a gap of 6.30 eV, against a gap of 5.22 eV in r²SCAN.", "These bands leave out spin–orbit coupling, which in so large a cell could need more than the 108 GiB of memory that we gave a run. It would change the coefficient wherever it splits or moves a band's edge. In the DFT code's r²SCAN, the bands have a gap of 5.22 eV with it, and a gap of 5.22 eV without.", "The sums count the calculated bands' states within 1.2 eV of the band edges, with BoltzTraP2's limit on the Fermi function's argument (fd._FD_XMAX) set to 60. For the second set, our script finds the mean squared velocity at each energy in bins of 0.005 meV, on up to eight randomly shifted k-meshes.", "BoltzTraP2 interpolated the bands from 329 k-points that symmetry leaves distinct, and misses further points near the edges by about 1 meV. The crystal's lattice planes lie up to 16.3 Å apart, so each k-point near a band edge was put on a line of 16 across the zone, at right angles to those planes. As a check, the sums were repeated with lines of half as many, and with a Fourier series that is smoother from one line to the next, each time with other random shifts. That changes the given tables of Seebeck coefficients and conductivities by 2% or less, with a coefficient's size taken as at least 86 μV/K and at most 500.", "A null Seebeck coefficient at one doping is where the Fermi level would lie over 0.5 eV beyond the gap, which wasn't calculated."]}, "run_times": {"this_property": ["r²SCAN single point with band energies, 4 runs (68 atoms, 10 k-points): from 21 s (bands at 6 k-points) to 66 s (bands at 49 k-points) on 16 vCPUs (AMD EPYC), summing to 2.7 min.", "Gaussian-process model of a hybrid's correction to the bands, 3 runs: 1 to 3 s each on 4 vCPUs (AMD EPYC), summing to 5 s.", "HSE06 single point with band energies, 5 runs (68 atoms, 10 k-points, bands at 6 k-points, light settings): 47 to 64 s each on 32 vCPUs (AMD EPYC), summing to 4.5 min.", "r²SCAN single point with band energies, 4 runs (68 atoms, 10 k-points): from 49 s (bands at 61 k-points) to 4.0 min (bands at 62 k-points) on 16 vCPUs (Intel Xeon), summing to 10 min.", "BoltzTraP2, band interpolation and Boltzmann transport, 3 runs (68 atoms, 42 bands): from 19 s (169 irreducible k-points) to 39 s (329 irreducible k-points) on 4 vCPUs (AMD EPYC), summing to 95 s.", "Together these used 6.0 vCPU-hours."]}}